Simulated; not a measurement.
{"series": "A radical breaks one of a surface atom's bonds (the etchant: X; the surface: Si(100)-(2×1), with one X on each dimer atom; the site: 1; the bond: to *Si (a back bond); the atom's end groups: X₂; the atom's bonds to the solid: 2; the atom that the radical attacks: the reacting one; the earlier steps: 1 × X₂; the reacting element: Ge)", "what_changes": "the halogen X", "about": "These values are gathered from the members' own records, and the series may have further members that aren't given here. A pair of members is compared in the methods that have both. The methods disagree on it if two put it in opposite orders, each by more than any stated margin, and it's otherwise too close to tell if one is within that margin. Signs are counted likewise. A percentage is null where the mean size is within the margin. Agreement between methods doesn't show that they're right.", "quantities": [{"quantity": "the reaction energy, in eV", "methods_and_checks": [{"for": ["F"], "about": "Plane-wave PAW DFT on slabs in the DFT code, with no zero-point terms. A learned potential proposed the structures, r²SCAN+rVV10 converged them, and any other method is a single point on those. For five abstractions of H from silanes and germane by H or Br atoms in the gas, whose measured activation energies are 0.03 to 0.22 eV, r²SCAN+rVV10 and HSE06-D3(BJ) gave no barrier, and CCSD(T) on r²SCAN+rVV10's paths was 67% too low, so all missed our mark. The highest step of one atom's removal didn't predict the measured activation energies of eight whole etches of Si and SiO₂, and missed our mark. Three of those, all by halogens or their atoms, had a stage for which no path to a stable product was found, and the other five were off by 0.8 eV on average (about 80%). RPBE has no dispersion term, so can put a state that dispersion binds, as it does a large adsorbed molecule, far too high. The methods' agreement is therefore also counted without it."}, {"for": ["Cl"], "about": "Plane-wave PAW DFT on slabs in the DFT code, with no zero-point terms. A learned potential proposed the structures, r²SCAN+rVV10 converged them, and any other method is a single point on those. For five abstractions of H from silanes and germane by H or Br atoms in the gas, whose measured activation energies are 0.03 to 0.22 eV, r²SCAN+rVV10 and HSE06-D3(BJ) gave no barrier, and CCSD(T) on r²SCAN+rVV10's paths was 67% too low, so all missed our mark. The highest step of one atom's removal didn't predict the measured activation energies of eight whole etches of Si and SiO₂, and missed our mark. Three of those, all by halogens or their atoms, had a stage for which no path to a stable product was found, and the other five were off by 0.8 eV on average (about 80%). RPBE has no dispersion term, so can put a state that dispersion binds, as it does a large adsorbed molecule, far too high. The methods' agreement is therefore also counted without it. A value “on a cluster” is a hybrid's on the slab, corrected to the named method on a cluster that is cut from it, and so isn't independent of that hybrid's."}], "members": [{"member": "F", "note": "Its own record lists a doubt. A search for the etchant's first reaction there has a record of its own. One of its states has partly filled levels, and so no true spin state. It's to the lowest product found. The first search's product gives -2.69 eV in r²SCAN+rVV10.", "r²SCAN+rVV10": -3.09, "HSE06-D3(BJ)": -2.84, "rev-vdW-DF2": -3.21, "RPBE": -2.84}, {"member": "Cl", "note": "Its own record lists a doubt. Its layer is crowded, and the value includes that strain or its relief.", "r²SCAN+rVV10": -2.17, "CCSD(T) on a cluster": -1.95, "HSE06-D3(BJ)": -2.12, "rev-vdW-DF2": -2.05, "RPBE": -1.5, "ωB97M-V on a cluster": -2.09}], "agreement": {"margin": 0.03, "all methods but RPBE and CCSD(T) on a cluster and ωB97M-V on a cluster": {"on_each_member's_sign": {"agree": 2, "disagree": 0}, "on_each_pair's_order": {"agree": 1, "disagree": 0}}, "all methods": {"on_each_member's_sign": {"agree": 2, "disagree": 0}, "on_each_pair's_order": {"agree": 1, "disagree": 0}}, "HSE06-D3(BJ) against r²SCAN+rVV10": {"on_each_member's_sign": {"agree": 2, "disagree": 0}, "on_each_pair's_order": {"agree": 1, "disagree": 0}, "mean_difference": 0.15, "mean_absolute_difference_as_percent_of_the_mean_size": 5.7, "mean_absolute_difference_in_changes_between_members_as_percent_of_their_mean_size": 21.7}, "rev-vdW-DF2 against r²SCAN+rVV10": {"on_each_member's_sign": {"agree": 2, "disagree": 0}, "on_each_pair's_order": {"agree": 1, "disagree": 0}, "mean_difference": 0.0, "mean_absolute_difference_as_percent_of_the_mean_size": 4.6, "mean_absolute_difference_in_changes_between_members_as_percent_of_their_mean_size": 26.1}, "RPBE against r²SCAN+rVV10": {"on_each_member's_sign": {"agree": 2, "disagree": 0}, "on_each_pair's_order": {"agree": 1, "disagree": 0}, "mean_difference": 0.46, "mean_absolute_difference_as_percent_of_the_mean_size": 17.5, "mean_absolute_difference_in_changes_between_members_as_percent_of_their_mean_size": 45.7}}}]}